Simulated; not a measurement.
{"formula": "InAl11O17", "space_group": "P6_3/mmc", "property": "spin–orbit splittings at the band edges", "method": {"name": "r²SCAN with spin–orbit coupling", "program": "dft", "known_error": "In our tests on 11 semiconductors with no atom heavier than tellurium, r²SCAN's split-off energies were typically 5% under the measured ones (in Carrier and Wei, arXiv:cond-mat/0403409), while its gaps are usually too narrow, and its spin splittings have had only one test against measurement (Sakano et al., arXiv:1205.3005)."}, "notes": ["The bands, and so the gap, were made self-consistent with spin–orbit coupling, with no atom moved.", "The crystal has an inversion, which with time reversal keeps every level twofold, so no band's spins are split.", "The remaining notes are on the crystal's structure and ground state.", "The gap in r²SCAN is typically 20 to 30% too narrow, by our tests."], "values": {"r²SCAN_gap_without_the_coupling_eV": 4.05, "r²SCAN_gap_with_the_coupling_eV": 4.03, "valence_top_at": "K", "conduction_bottom_at": "M", "valence_spin_splitting_meV": 0, "valence_spin_splitting_coefficient_α_eV_Å": 0, "conduction_spin_splitting_meV": 0, "conduction_spin_splitting_coefficient_α_eV_Å": 0}, "structure": {"cell": {"a": 5.597, "c": 22.855}, "sites": [["In", "2c", "1/3", "2/3", 0.25], ["Al", "2a", 0, 0, 0], ["Al", "4f", "1/3", "2/3", 0.5247], ["Al", "4f", "1/3", "2/3", 0.6752], ["Al", "12k", 0.1673, 0.3346, 0.1053], ["O", "2d", "1/3", "2/3", 0.75], ["O", "4e", 0, 0, 0.1396], ["O", "4f", "1/3", "2/3", 0.0548], ["O", "12k", 0.157, 0.314, 0.5491], ["O", "12k", 0.4985, 0.997, 0.1436]], "relaxed_in": "r²SCAN", "starting_structure": "a calculated one from the Materials Project"}, "ground_state": {"method": "r²SCAN", "program": "dft", "energy_above_hull_meV_per_atom": 38, "magnetic_order": "none"}, "notes_on_the_results": {"notes": ["Without the coupling, neither edge is a threefold level that lies clear of the other bands, so no split-off energy is given."]}, "run_times": {"this_property": ["r²SCAN+SOC single point with band energies (58 atoms, 16 k-points, with a search for the band edges over many further k-points): 29 s on 16 vCPUs (AMD EPYC)."]}}